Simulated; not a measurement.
{"material": "Two layers of H-MoTe₂, parallel", "series": ["Two layers of H-MoTe₂, parallel: the biaxial strain changes", "Two layers of H-MoTe₂, parallel: the vertical pressure changes", "One layer on H-MoTe₂, parallel, on a common lattice: the upper layer changes", "H-MoTe₂ on one layer, parallel, on a common lattice: the lower layer changes", "Bilayers of one compound, trigonal prismatic (H), in which one layer is the mirror image of the other: the compound changes"], "method": "Plane-wave PAW DFT in VASP, with static nuclei and a dipole correction, for a free-standing stack. It's relaxed in r²SCAN+rVV10 at 380 eV and 12×12 k-points, and again in each of rev-vdW-DF2, optB86b-vdW and LDA, on that method's own lattice. The lattice is the lone layer's. HSE06-D3(BJ) gives single points on the r²SCAN+rVV10 structures, at 350 eV and 9×9 k-points. The RPA is a single point on PBEsol's orbitals at the r²SCAN+rVV10 structures, at 350 eV and 6×6 k-points in a cell 22 Å high, extrapolated from a response of up to 150 eV, without its long-wave term. Levels are generalised Kohn–Sham ones, on the mesh and the lines of symmetry, or for HSE06 on its mesh and at the main method's edges and valleys. Spin–orbit coupling is left out unless it's named, and starts with spin were tried in r²SCAN+rVV10. Each layer's type of structure is assumed, and it may never have been made in that form. The whole upper layer is shifted along the cell's long diagonal, and at each shift only its mean place in the plane is held. Each stacking keeps its symmetry, which in the hollows is threefold. Barriers and stresses are read from a Fourier series through those energies and slopes. Real bilayers switch by moving their walls, so the barrier gives no coercive field. The FFT grids are set by hand, so that compared runs share them, and VASP warns wherever one is under its accurate size.", "definitions": "In the eclipsed stacking the facing anions lie over each other, and the hollow ones are a third and two thirds of the cell's long diagonal from it. A stacking's letters are its planes' sites from the bottom, with capitals for the anions and a space between layers. Two layers are parallel if the sites run the same way from the first plane of each to its second. The binding energy is against the layers alone on the same lattice, per area of one interface, and a spacing is between the facing planes of atoms. The potential's step is the electrostatic potential in the vacuum above less that below, and so is positive where the dipole points up. An electron's vacuum level is that much higher below than above. The polarisation is the dipole per area, which is ε₀ times the step. The moved electrons are those that cross the middle of a gap as the layers are put together.", "known_errors": ["Against measurements, r²SCAN+rVV10's mean absolute error, as a share of their mean, is 16% for the steps of BN's and four dichalcogenides' parallel stacks of 2 to 6 layers (chiefly Wang et al., arXiv:2108.07659, and Cao et al., arXiv:2407.20303; 14 values, mostly too low; 18% in changes between like cases, with 13 of 16 the right way; mark met); 2.8% for a BN bilayer's steps up to 1.7 GPa (arXiv:2609.30491; 5 values, mostly too high; 13% in changes between like cases, with 10 of 10 the right way; mark met); 6% for the splittings at K between the layers of WSe₂ (2 values; 36% in changes between like cases, with 1 of 1 the right way; mark met); 7% for bilayers' shear modes (10 values, mostly too low; 29% in changes between like cases, with 4 of 4 the right way; mark met); 6% for their breathing modes (7 values, mostly too low; 48% in changes between like cases, with 5 of 5 the right way; mark met); 51% for a shear wall's width in WS₂ (Weston et al., arXiv:1911.12664, who don't define it; 1 value, too high; mark missed); 0.3% for hexagonal layers' lattice constants, against their bulk crystals' (11 values, mostly too high; 2.2% in changes between like cases, with 53 of 53 the right way; mark met); 1.6% for the distances between layers' middles, against their bulk crystals' (13 values, mostly too high; 3.4% in changes between like cases, with 67 of 67 the right way; mark met). The marks are our own, and were set beforehand.", "Barriers and binding energies weren't checked against measurements. In an early sample of these bilayers, the bridge's energy differs from the RPA's by 6% (40 cases, and 30% at worst) in r²SCAN+rVV10, and by 77% (40 cases, mostly above, and 124% at worst) in HSE06-D3(BJ). Neither the RPA nor HSE06-D3(BJ) has its own spacings, on which that energy depends steeply.", "The LDA has no long-range dispersion. Its binding energies in an early sample of bilayers differ from r²SCAN+rVV10's by 34% (144 cases, mostly below, and 50% at worst).", "In an early sample, Quantum ESPRESSO differs from VASP by 7% (47 cases, mostly below, and at worst −9.9 against +1.9 mV) in the step, and 11% (56 cases, mostly below, and 18% at worst) in the bridge's energy. Each such percentage is the sum of the differences' sizes over the sum of the values'. A later case can differ by more than the sample's worst.", "A Janus layer's own step differs between the codes through Quantum ESPRESSO's potentials, which were made for PBE. In one MoSSe layer its step is 11% under VASP's with PseudoDojo's and 5% over with SG15's, while harder potentials move VASP's by under 2%.", "Band edges and gaps weren't checked against measurements. These methods' gaps, HSE06's included, are usually under a free layer's quasiparticle gap."], "layers_from_the_bottom": [{"layer": "H-MoTe₂", "structure": "trigonal prismatic (H)", "r²SCAN+rVV10": {"own_lattice_constant_A": 3.536, "strain_percent": 0.0, "size_of_its_own_step_V": 0.0}}], "symmetry": "The two hollow stackings are each other's mirror images, with the same energy and opposite dipoles. So only the first is listed, and the bridge and the eclipsed stacking have no vertical dipole.", "lattice_constant_A": {"r²SCAN+rVV10": 3.536, "rev-vdW-DF2": 3.523, "optB86b-vdW": 3.518, "LDA": 3.465}, "binding_energy_in_the_lower_hollow_meV_per_A2": {"r²SCAN+rVV10": 21.04, "LDA": 13.69}, "stackings": {"first hollow": {"sites": "AbA BcB", "spacing_A": {"r²SCAN+rVV10": 3.572, "rev-vdW-DF2": 3.439, "optB86b-vdW": 3.445, "LDA": 3.329}, "potential's_step_mV": {"r²SCAN+rVV10": -51.6, "rev-vdW-DF2": -58.2, "optB86b-vdW": -56.6, "LDA": -69.5, "HSE06-D3(BJ)": -51.1}, "upward_force_left_on_the_upper_layer_eV_per_A_per_cell": {"HSE06-D3(BJ)": -0.201}, "electrons_moved_up_1e12_per_cm2": {"r²SCAN+rVV10": [1.53]}, "rise_of_the_mean_potential_at_the_atoms_between_the_layers_mV": {"r²SCAN+rVV10": -49.2, "rev-vdW-DF2": -54.7, "rev-vdW-DF2 with spin–orbit coupling": -55.5, "optB86b-vdW": -53.2, "LDA": -64.5, "HSE06": -49.1}, "shear_mode_of_rigid_layers_per_cm": {"r²SCAN+rVV10": 14.4, "optB86b-vdW": 16.1, "LDA": 18.2}, "breathing_mode_of_rigid_layers_per_cm": {"r²SCAN+rVV10": 23.3, "rev-vdW-DF2": 24.6, "optB86b-vdW": 24.4, "LDA": 25.3}, "gap_eV": {"r²SCAN+rVV10": 1.134, "rev-vdW-DF2": 1.014, "rev-vdW-DF2 with spin–orbit coupling": 0.9, "optB86b-vdW": 1.018, "LDA": 0.966, "HSE06": 1.467}, "valence_and_conduction_edges_against_the_vacuum_above_eV": {"r²SCAN+rVV10": [-5.074, -3.94], "rev-vdW-DF2": [-5.088, -4.073], "rev-vdW-DF2 with spin–orbit coupling": [-4.955, -4.055], "optB86b-vdW": [-5.038, -4.02], "LDA": [-5.086, -4.119], "HSE06": [-5.205, -3.738]}, "their_places": {"r²SCAN+rVV10": ["K, with 1% and 99% on the layers from the bottom", "K, with 100% and 0% on the layers from the bottom"], "rev-vdW-DF2 with spin–orbit coupling": ["K, with 2% and 98% on the layers from the bottom", "0.57 of the way from Γ to K, with 62% and 38% on the layers from the bottom"], "HSE06": ["K, with 1% and 99% on the layers from the bottom", "K, with 100% and 0% on the layers from the bottom"]}, "splitting_of_the_top_two_filled_levels_at_K_meV": {"r²SCAN+rVV10": 58.0, "rev-vdW-DF2": 68.0, "rev-vdW-DF2 with spin–orbit coupling": 71.0, "optB86b-vdW": 66.0, "LDA": 84.0, "HSE06": 59.0}}, "bridge": {"sites": "midway between the hollows", "energy_over_the_first_hollow_meV_per_cell": {"r²SCAN+rVV10": 18.4, "LDA": 26.4, "HSE06-D3(BJ)": 41.66, "RPA@PBEsol": 19.84}, "spacing_A": {"r²SCAN+rVV10": 3.704, "LDA": 3.513}, "upward_force_left_on_the_upper_layer_eV_per_A_per_cell": {"HSE06-D3(BJ)": -0.18}}, "eclipsed": {"sites": "AbA AbA", "energy_over_the_first_hollow_meV_per_cell": {"r²SCAN+rVV10": 82.85, "LDA": 89.52, "HSE06-D3(BJ)": 179.8}, "spacing_A": {"r²SCAN+rVV10": 4.266, "rev-vdW-DF2": 4.17, "optB86b-vdW": 4.172, "LDA": 4.206}, "upward_force_left_on_the_upper_layer_eV_per_A_per_cell": {"HSE06-D3(BJ)": -0.132}}}, "sliding_between_the_hollows": {"change_in_the_step_from_the_first_to_the_second_mV": {"r²SCAN+rVV10": 103.3, "rev-vdW-DF2": 116.4, "optB86b-vdW": 113.2, "LDA": 139.0, "HSE06-D3(BJ)": 102.2}, "half_the_change_in_polarisation_pC_per_m": {"r²SCAN+rVV10": 0.457, "rev-vdW-DF2": 0.515, "optB86b-vdW": 0.501, "LDA": 0.615, "HSE06-D3(BJ)": 0.453}, "methods_agree_on_that_change's_sign": "yes", "barrier_from_the_lower_hollow_meV_per_cell": {"r²SCAN+rVV10": 18.4, "LDA": 26.4}, "barrier_from_the_lower_hollow_meV_per_A2": {"r²SCAN+rVV10": 1.699, "LDA": 2.54}, "largest_shear_stress_out_of_the_lower_hollow_MPa": {"r²SCAN+rVV10": 421.0, "LDA": 652.0}}, "lone_wall_between_opposite_domains": {"model": "These are worked out from each method's sliding curve and the layer's stiffness, by the continuum Frenkel–Kontorova model of two flat sheets that share the strain, and not from a cell with a wall in it. A shear wall runs along the slip, and a tensile one across it. The width is the slip over its steepest gradient.", "layer's_C11_and_C12_N_per_m": {"r²SCAN+rVV10": [90.9, 20.8], "rev-vdW-DF2": [88.5, 19.6], "optB86b-vdW": [89.4, 19.7], "LDA": [96.5, 20.2]}, "shear_wall's_energy_eV_per_nm": {"r²SCAN+rVV10": 0.832, "optB86b-vdW": 0.912, "LDA": 1.053}, "shear_wall's_width_nm": {"r²SCAN+rVV10": 3.66, "optB86b-vdW": 3.3, "LDA": 3.06}, "tensile_wall's_energy_eV_per_nm": {"r²SCAN+rVV10": 1.339, "optB86b-vdW": 1.461, "LDA": 1.674}, "tensile_wall's_width_nm": {"r²SCAN+rVV10": 5.9, "optB86b-vdW": 5.29, "LDA": 4.87}}, "r²SCAN+rVV10_along_the_long_diagonal": {"shift_from_the_eclipsed_stacking_A": [0.0, 1.021, 2.042, 2.552, 3.062], "energy_meV_per_cell": [82.85, 52.8, 0.0, 10.49, 18.4], "spacing_A": [4.266, 3.982, 3.572, 3.645, 3.704], "potential's_step_mV": [0.0, -8.5, -51.6, -33.2, 0.0]}, "second_code": {"method": "rev-vdW-DF2 in Quantum ESPRESSO, with PseudoDojo's norm-conserving potentials at 90 Ry, on VASP's structures", "bridge's_energy_over_the_first_hollow_meV_per_cell": {"Quantum ESPRESSO": 18.51}, "first_hollow's_step_mV": {"VASP": -58.2, "Quantum ESPRESSO": -57.1}}, "r²SCAN+rVV10_structure_in_the_first_hollow": {"cell_A": [[3.0624, -1.7681, 0.0], [3.0624, 1.7681, 0.0], [0.0, 0.0, 25.0]], "fractional_positions": {"Te": "0.0000 0.0000 0.2847; 0.0000 0.0000 0.4286; 0.3333 0.3333 0.5714; 0.3333 0.3333 0.7153", "Mo": "0.3333 0.3333 0.3566; 0.6667 0.6667 0.6434"}}, "run_times": ["rev-vdW-DF2 single point in Quantum ESPRESSO, 2 runs (6 atoms): 340 to 413 s each on 16 vCPUs (AMD EPYC, Intel Xeon)."]}